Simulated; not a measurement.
{"formula": "Ho2HgO4", "space_group": "C2/m", "property": "lattice thermal conductivity", "of": {"temperature_K": 600}, "method": {"name": "the phonons' Boltzmann equation with three-phonon, four-phonon and isotope scattering, and wave-like tunnelling between branches, on forces from r²SCAN", "program": "Our DFT code, phono3py 4.13 and FourPhonon 1.3, with our own scripts for the force constants", "known_error": "In our test of r²SCAN near 300 K on 7 crystals with such strongly damped phonons, it was typically a factor of 1.4 from the measured value, and mostly too low."}, "notes": ["The conductivity is a mean over directions, for the perfect lattice as it is at 0 K, whether or not that survives to this temperature.", "The force constants were fitted to the forces in 100 randomly displaced supercells, with Born charges found by perturbation theory in our DFT code with r²SCAN.", "The strongest bonds set the cubic forces' share, which says little of a loosely held atom.", "The carriers' medians are weighted by the heat that each mode carries, and that of the free path needn't be the product of the other two. These medians follow whichever modes still carry the heat, so more scattering can raise them.", "Branches are counted from the lowest at each wavevector.", "The phonons' mesh has 450 wavevectors, and a listed mode's share of the heat is that of all its equivalent wavevectors together. The modes nearest Γ also stand for the longer waves that the mesh misses, so their shares, and those of the lowest frequencies, depend on the mesh.", "Tunnelling between branches is in the conductivity, and is left out of the shares of the heat and of the medians.", "The 4f levels of Ho, which scatter phonons and hold heat in a real crystal, are left out.", "An element's sites are numbered in the order in which the structure lists them.", "Wavevectors q are in the reciprocal axes of the conventional cell.", "Our tests of these vibrations against measurement had no crystal with a partly filled 4f shell in the core.", "The values leave out spin–orbit coupling.", "The remaining notes are on the crystal's structure and ground state.", "Ho is calculated as trivalent, with its 4f electrons held in the core, so their moment and levels are left out. Its PAW file is pslibrary's, regenerated with an added f projector that was set by agreement with VASP.", "The gap in r²SCAN is usually too narrow, but the 4f levels that are left out, above all Pr's and Tb's, can really lie inside a wide gap, and make the real one narrower still.", "The ground state's values with spin–orbit coupling are our DFT code's without it, plus the changes that VASP finds in r²SCAN, since our DFT code can't add it with our PAW files that hold 4f electrons in the core."], "caution": "Some of these results are doubtful; see the notes after them.", "values": {"conductivity_W_per_m_K": 2.6, "conductivity_by_axis_W_per_m_K": {"a": 3.0, "b": 2.5, "c": 2.8}, "principal_conductivities_W_per_m_K": [2.1, 2.5, 3.1], "isotopically_pure_conductivity_W_per_m_K": 2.6, "conductivity_in_100_nm_grains_W_per_m_K": 2.0, "conductivity_by_axis_within_one_100_nm_grain_W_per_m_K": {"a": 2.3, "b": 1.9, "c": 2.1}, "frequency_below_which_heat_is_carried_in_100_nm_grains_cm-1": {"50%": 55, "90%": 188}, "percent_of_heat_by_the_lowest_three_branches_in_100_nm_grains": 53, "lattice_thermal_diffusivity_mm2_per_s": 0.96, "isochoric_heat_capacity_MJ_per_m3_K": 2.7, "heat_carriers": {"median_free_path_nm": 23, "median_speed_km_per_s": 2.1, "median_lifetime_ps": 8.9, "percent_of_heat_capacity_that_carries_half_the_heat": 0.59}, "frequency_below_which_heat_is_carried_cm-1": {"50%": 42, "90%": 153}, "percent_of_heat_by_frequency_cm-1": {"0 to 50": 58, "50 to 100": 21, "100 to 150": 11, "150 to 200": 3, "200 to 250": 0, "250 to 300": 1, "300 to 350": 1, "over 350": 4}, "percent_of_heat_by_branch": {"1": 20, "2": 29, "3": 16, "4": 6, "5": 3, "6": 2, "7 to 42": 24}, "modes_that_carry_the_most_heat": [{"branch": 2, "at": "q = (1/3, 0, −1/5)", "equivalent_wavevectors": 2, "frequency_cm-1": 23, "speed_km_per_s": 2.6, "lifetime_ps": 72, "percent_of_heat": 4.3}, {"branch": 3, "at": "q = (0, 1/15, 0)", "equivalent_wavevectors": 2, "frequency_cm-1": 27, "speed_km_per_s": 4.1, "lifetime_ps": 37, "percent_of_heat": 3.8}, {"branch": 2, "at": "q = (0, 1/15, 0)", "equivalent_wavevectors": 2, "frequency_cm-1": 15, "speed_km_per_s": 2.4, "lifetime_ps": 86, "percent_of_heat": 3.0}, {"branch": 2, "at": "q = (0, 1/15, 1/5)", "equivalent_wavevectors": 4, "frequency_cm-1": 27, "speed_km_per_s": 2.6, "lifetime_ps": 34, "percent_of_heat": 3.0}, {"branch": 2, "at": "q = (1/3, 1/15, 0)", "equivalent_wavevectors": 4, "frequency_cm-1": 31, "speed_km_per_s": 2.6, "lifetime_ps": 31, "percent_of_heat": 2.8}, {"branch": 1, "at": "q = (0, 1/15, 0)", "equivalent_wavevectors": 2, "frequency_cm-1": 12, "speed_km_per_s": 1.9, "lifetime_ps": 110, "percent_of_heat": 2.5}, {"branch": 1, "at": "q = (0, 0, 1/5)", "equivalent_wavevectors": 2, "frequency_cm-1": 16, "speed_km_per_s": 1.9, "lifetime_ps": 73, "percent_of_heat": 2.2}, {"branch": 3, "at": "q = (0, 1/15, 1/5)", "equivalent_wavevectors": 4, "frequency_cm-1": 42, "speed_km_per_s": 3.8, "lifetime_ps": 12, "percent_of_heat": 2.1}], "heat_capacity_weighted_anharmonic_linewidth_percent_of_frequency": 5.1, "cubic_forces_at_classical_thermal_displacements_percent_of_harmonic": 22, "four_phonon_percent_of_heat_carrying_phonons_scattering": 14, "tunnelling_percent_of_conductivity": 17}, "structure": {"cell": {"a": 13.477, "b": 3.58, "c": 10.008, "beta": 122.64}, "sites": [["Ho", "4i", 0.1188, 0, 0.4617], ["Ho", "4i", 0.3401, 0, 0.1993], ["Hg", "4i", 0.3869, 0, 0.8387], ["O", "4i", 0.0825, 0, 0.6526], ["O", "4i", 0.2669, 0, 0.3872], ["O", "4i", 0.298, 0, 0.946], ["O", "4i", 0.4653, 0, 0.7181]], "relaxed_in": "r²SCAN", "starting_structure": "a measured one from the Crystallography Open Database"}, "ground_state": {"method": "r²SCAN", "program": "our DFT code", "energy_above_hull_meV_per_atom": 0, "magnetic_order_without_4f_moments": "none"}, "notes_on_the_results": {"notes": ["The direction of the lowest principal value lies 22° from the normal to a and b.", "The conductivity would be 15% higher without four-phonon scattering, and unchanged in the relaxation-time approximation.", "Our own correction for the longest sound waves, which phono3py's mesh samples poorly, gives 13% of the conductivity.", "The grains' walls are taken to scatter every phonon. The conductivity in grains includes 0.44 W/(m K) of tunnelling, which was calculated again with the walls' scattering added to the modes' widths. The values by axis within one grain include tunnelling.", "Tunnelling isn't calculated again for the mean values without four-phonon scattering and with one isotope of each element, but is held at 0.44 W/(m K).", "By the fitted force constants, the lowest optical mode at Γ is 56 cm⁻¹, moving the atoms mostly along b, with 91% of its kinetic energy on Hg; and the lowest mode of the waves that double the cell, at q = (0, 0, 1/2), is 32 cm⁻¹, moving the atoms mostly along b, with 57% of its kinetic energy on Ho (35% on Ho1 and 21% on Ho2) and 34% on Hg. Under 40 cm⁻¹ the fit can be off by tens of cm⁻¹, and can hide a weak instability. A mode can be low because its atoms are heavy, so these shares needn't show which atom is held most loosely.", "At 600 K its phonons are strongly damped. Heat then also shifts their frequencies, which is left out, and can change the value by a third or more.", "A separate calculation of its harmonic spectrum, by frozen waves, found no imaginary mode at its own wavevectors."]}, "run_times": {"this_property": ["Drawing of randomly displaced supercells: 1 s on 4 vCPUs (AMD EPYC).", "Our DFT code, r²SCAN single point, 74 runs: from 9 s (70 atoms, 4 k-points) to 21 s (70 atoms, 8 k-points) on 16 vCPUs (AMD EPYC), summing to 17 min.", "Our DFT code, r²SCAN single point, 30 runs: from 19 s (56 atoms, 4 k-points) to 26 s (42 atoms, 2×2×2 k-mesh) on 4 vCPUs (AMD EPYC), summing to 11 min.", "Our DFT code, r²SCAN DFPT permittivity and Born charges with their ground state (14 atoms, 80 k-points, 480-point k-mesh for the field's response in a reduced basis): 5.0 min on 16 vCPUs (AMD EPYC).", "phono3py and FourPhonon, phonon Boltzmann transport with three-phonon scattering and randomly sampled four-phonon processes, after a fit of force constants to given forces (14 atoms, 450 three-phonon q-points): 5.7 min on 16 vCPUs (AMD EPYC).", "Together these used 8.0 vCPU-hours."]}}